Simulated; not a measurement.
{"film": "amorphous InGaZnO₄", "defect": "an oxygen vacancy", "method": "Plane-wave PAW DFT in VASP 6.6.1, with the potentials In_d, Ga_d_GW, Zn, O and H, at 450 eV, in a periodic amorphous cell of about 72 metal atoms, made self-consistent at the one k-point (¼, ¼, ¼). Each run begins with a rough one in PBEsol, which in a charged cell gives a BRMIX warning, as it starts from neutral atoms. Every run is a single point at a structure that r²SCAN relaxed in our DFT code, in a cell that a learned potential had quenched. A defect's structure is a minimum from a search about one site. It needn't be the lowest there, nor its charge the stable one. The cell has one defect for about 100 O, and a uniform background cancels any charge. Its O are matched to the perfect film's by the least movement, which also names any vacant site, and a distance from the defect is from the nearest of that site and its H. r²SCAN and LAK are meta-GGAs, and HSE06 is a screened hybrid. A quadrupole coupling, as NMR sees it, is C_Q = eQV_zz/h, where V_zz is the largest principal value in size of the electric field gradient at the nucleus, with the atoms at rest and no spin. η is that tensor's asymmetry, from 0 to 1, and near 1 the sign of C_Q means little. Q is 2.85783 for ²H, −25.58 for ¹⁷O, 772 for ¹¹⁵In, 107 for ⁷¹Ga and 122 for ⁶⁷Zn, in mb (Pyykkö, Mol. Phys. 116, 1328, 2018), the last good to 8%. The cores are frozen, so their polarisation is left out. The atoms described are any H, any hydroxyl's O, the nearest metal to any H on metal and, where electrons are trapped, the nearby metal or pair of metals whose spheres gain most s electrons in r²SCAN. Beside an H, those must also match the metals that hold the electrons in our DFT code. If that leaves no O or no metal, the most changed one is added, which is that within 4 Å whose 1s level the defect moves most, up or down. In, Ga and Zn count as bonded to O within 2.65, 2.35 and 2.5 Å, and to H within 2.45, 2.2 and 2.25, and H to O within 1.3.", "film's_making": "The film is modelled by 8 cubic, periodic and stoichiometric cells of 168 atoms, with no surface and no hydrogen of their own. A learned potential cooled each from a melt, at 10 K/ps from 1,900 to 700 K, at no pressure. r²SCAN relaxed the cells to zero pressure, though a cube keeps a shear stress of about 1 GPa, and aged them: it put a vacancy (neutral, and +2) or a proton at each O, or a hydride beside each metal atom, relaxed, undid that and relaxed again, and kept any form that was over 0.04 eV lower with no O–O or metal–metal bond. A wider search can still find lower ones. A sputtered or ALD film isn't made so, and its structure may differ.", "known_errors": "Against PySCF's r²SCAN with all electrons in 11 small molecules, the gradients at In, Ga and Zn were on average 10 to 12% too small with the usual potentials, and 2 to 4% with semicore ones, which free the next s and p shells. With either they were about 4% too small at O, and 3% too large at H. In four cells of amorphous InGaZnO₄, semicore potentials raised In's by 10%, Ga's by 9% and Zn's by 4%. No value here is corrected for that. In five defects' cells with the usual potentials, a cutoff of 600 eV or four k-points moved an element's in r²SCAN by under 1% on average. No larger cell was tried, and no second code has repeated a film.", "lab_check": "Against seven measured couplings of Zn, Ga and O in crystalline oxides and hydroxides, r²SCAN's median miss was 20%, which misses our bar of 15%, LAK's 20% and HSE06's 18%. r²SCAN's were 20 to 26% too small at three Ga, 43% at the one Zn, and up to 17% too large at three O. With semicore potentials, which we tried afterwards, its median miss was 18%. We found none at In or H, or in a film.", "series": "Quadrupole couplings: oxygen vacancies in amorphous InGaZnO₄", "cell": {"name": "cell 6, site 73", "atoms_with_no_defect": "In24 Ga24 Zn24 O96", "side_Å": 12.75, "film's_density_g/cm³": 5.84}, "charge": "+2", "metals_about_the_vacant_site_in_the_perfect_film": "In3Ga", "atoms_within_4_Å_of_the_defect_or_described_below,_by_their_numbers_in_this_cell,_xyz_in_Å": "the vacant site: 0.00 0.00 0.00; O 154: 1.87 0.73 -0.31; Ga 32: -1.99 -0.08 0.89; In 12: 1.74 -1.32 -0.04; In 0: 0.26 2.23 -0.59; O 163: -1.65 1.63 0.30; O 157: -2.28 -0.65 -0.90; In 9: -0.69 -0.66 -2.42; O 138: -0.34 1.33 -2.43; O 152: 1.18 -1.56 -2.11; O 133: -1.33 -0.89 2.39; O 116: 1.75 -1.19 2.07; O 149: 0.55 -3.10 0.27; Ga 41: 0.19 -1.74 2.97; O 110: 0.76 1.87 2.98; O 93: 1.95 3.19 0.20; Zn 65: -3.28 1.25 -1.39; O 144: -1.38 -2.72 -2.31; Ga 24: 3.40 1.86 -0.64; Ga 30: -2.87 -2.45 -1.24", "nuclei": [{"nucleus": "¹⁷O of atom 157", "is": "the most changed O within 4 Å", "neighbours_(and_how_many_O_each_metal_has)": "Ga at 1.89 Å (4 O), Ga at 1.92 Å (4 O), In at 2.20 Å (5 O), Zn at 2.20 Å (5 O)", "from_the_defect_Å": 2.54, "in_the_perfect_film": "Ga at 1.88 Å (4 O), Ga at 2.01 Å (5 O), Zn at 2.08 Å (5 O), In at 2.19 Å (6 O)", "moved_from_there_Å": 0.19, "in_the_perfect_film_in_r²SCAN": {"C_Q_MHz": -2.27, "η": 0.75}, "C_Q_MHz": {"r²SCAN": 1.89, "LAK": 1.76, "HSE06": 1.98}, "η": {"r²SCAN": 0.55, "LAK": 0.57, "HSE06": 0.55}}, {"nucleus": "⁷¹Ga of atom 32", "is": "the most changed metal within 4 Å", "neighbours": "O at 1.83, 1.83, 1.84 and 1.89 Å; nearest metal Zn at 2.94 Å", "from_the_defect_Å": 2.18, "in_the_perfect_film": "O at 1.91, 1.93, 1.93, 1.94 and 2.01 Å; nearest metal Zn at 3.00 Å", "moved_from_there_Å": 0.28, "in_the_perfect_film_in_r²SCAN": {"C_Q_MHz": 22.2, "η": 0.41}, "C_Q_MHz": {"r²SCAN": -20.3, "LAK": -20.3, "HSE06": -21.3}, "η": {"r²SCAN": 0.94, "LAK": 0.95, "HSE06": 0.93}}], "other_atoms_within_4_Å": {"columns": "the atom (and its neighbours), its distance from the defect in Å, C_Q in MHz in the perfect film in r²SCAN, the same here in r²SCAN, LAK and HSE06, and η here in r²SCAN", "rows": ["O 154 (In2Ga, was In2GaZn) 2.03 3.76 6.33 5.89 6.62 0.38", "In 12 (5 O, was 6 O) 2.19 89 195 193 205 0.24", "In 0 (5 O, was 6 O) 2.32 -182 -194 -193 -204 0.84", "O 163 (InGaZn2) 2.34 -1.06 3.37 3.14 3.52 0.48", "In 9 (5 O, was 6 O) 2.60 202 293 289 308 0.90", "O 138 (In3) 2.80 4.42 4.80 4.42 5.09 0.19", "O 152 (In3Ga) 2.88 -2.51 3.03 2.94 3.07 0.75", "O 133 (InGa2) 2.88 5.42 6.26 5.81 6.51 0.53", "O 116 (In2GaZn) 2.96 1.40 1.19 1.05 1.33 0.12", "O 149 (In3) 3.16 4.27 4.17 3.79 4.44 0.60", "Ga 41 (4 O) 3.45 12.6 14.9 14.9 15.4 0.24", "O 110 (In2Zn) 3.60 3.94 3.80 3.47 4.00 0.35", "O 93 (In2GaZn) 3.75 4.27 3.57 3.35 3.74 0.40", "Zn 65 (5 O) 3.78 13.1 -11.9 -12.1 -12.3 0.73", "O 144 (In3Ga) 3.83 -2.02 2.66 2.58 2.73 0.58", "Ga 24 (5 O) 3.93 -23.1 7.9 8.0 8.1 0.30", "Ga 30 (4 O) 3.97 -13.6 18.2 18.2 19.2 0.63"]}, "run_times": ["r²SCAN ground state, with core levels and field gradients, in VASP, 2 runs (167 to 168 atoms): 497 to 796 s each on 16 vCPUs (Intel Xeon).", "LAK ground state, with core levels and field gradients, in VASP (167 atoms): 966 s on 16 vCPUs (AMD EPYC).", "HSE06 ground state, with core levels and field gradients, in VASP (167 atoms): 2,843 s on 16 vCPUs (Intel Xeon)."]}